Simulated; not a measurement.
{"formula": "KMnBr4", "space_group": "P-1", "property": "effective masses", "method": {"name": "r²SCAN+U+rVV10 without spin–orbit coupling or phonons, as the bare bands' conductivity masses, averaged over each edge's carriers at 300 K", "program": "The DFT code and BoltzTraP2 26.3.1"}, "notes": ["A carrier's mass is the harmonic mean over directions.", "The distance to the next band is the least at one k-point, among the states within 0.1 eV of the edge.", "The moments are held in their order, which a real crystal may have lost at 300 K. Another order, even of nearly the same energy, can halve or double a heavy mass.", "These masses can depend strongly on the U, and with the same U two codes differed by a quarter in one of our tests. Real carriers in such a crystal may hop as small polarons, which are left out.", "Coordinates of k are in the reciprocal axes of the conventional cell.", "The remaining notes are on the crystal's structure and ground state.", "In our tests on five chlorides and bromides, the gap in r²SCAN with a U was up to 1.5 eV too narrow.", "r²SCAN+U+rVV10 can choose the wrong magnetic order, or give one to a crystal that really has none.", "With a U, an order of the d orbitals can distort a crystal far more than it really does."], "caution": "Some of these results are doubtful; see the notes after them.", "structure": {"cell": {"a": 6.664, "b": 7.582, "c": 8.276, "alpha": 99.39, "beta": 102.71, "gamma": 112.91}, "sites": [["K", "2i", 0.2316, 0.1224, 0.345], ["Mn", "2i", 0.3271, 0.5938, 0.1162], ["Br", "2i", 0.0104, 0.7448, 0.0105], ["Br", "2i", 0.2523, 0.583, 0.3933], ["Br", "2i", 0.3673, 0.0623, 0.7478], ["Br", "2i", 0.3887, 0.5859, 0.8289]], "relaxed_in": "r²SCAN+U+rVV10 (U = 1.7 eV on Mn)", "starting_structure": "a calculated one from the Alexandria database"}, "values": {"electron_mass_mₑ": 1.3, "electron_masses_by_direction_mₑ": {"along c": 0.47, "normal to the ac plane": 9.7, "at 13° from a": 31}, "electron_density_of_states_mass_mₑ": 4.7, "effective_density_of_conduction_states_at_300_K_per_cm3": 2.5e+20, "conduction_bottom_at": "near k = (0.27, −0.35, 0.01)", "distance_to_the_next_conduction_band_of_its_spin_eV": 2.85, "hole_mass_mₑ": 3.5, "hole_masses_by_direction_mₑ": {"at 6° from b": 1.6, "at 15° from the normal to the ab plane": 5.1, "at 5° from the normal to the bc plane": 17}, "hole_density_of_states_mass_mₑ": 5.2, "effective_density_of_valence_states_at_300_K_per_cm3": 2.9e+20, "valence_top_at": "zone-boundary point k = (0.5, 0, −0.5)", "distance_to_the_next_valence_band_of_its_spin_eV": 0.06}, "ground_state": {"method": "r²SCAN+U+rVV10", "program": "dft", "energy_above_hull_meV_per_atom": 67, "magnetic_order": "antiferromagnetic", "kind_of_order_is_decided_in_this_method": false}, "notes_on_the_results": {"notes": ["The conduction band comes within 0.02 eV of its bottom at the zone-boundary point k = (0.5, −0.5, 0) too.", "HSE06 puts the conduction bottom near k = (0.19, −0.29, 0.01), so the electrons' masses may differ from these.", "The gap of these bands, 0.52 eV, is well under HSE06's, 1.31, so their edges may be other states than the real ones, or have other shapes.", "The real crystal may be a metal, without these band edges.", "The remaining notes are on the crystal's structure and ground state.", "The crystal's relaxation began in space group C2/c with 12 atoms in the primitive cell, and didn't keep that symmetry.", "The magnetic order is undecided, since the lowest states are too close to rank with confidence.", "The gap depends on the order: in r²SCAN+U+rVV10 and on the same k-points, another state, with a net moment of 4.0 μB per formula unit, has a gap that is 0.21 eV narrower."], "on_the_method": {"known_error": "We have no test on magnets or on bands as narrow as its holes', whose masses depend strongly on the functional and the U, and whose real carriers often hop as small polarons."}}, "run_times": {"this_property": ["r²SCAN+U+rVV10 single point with band energies, 6 runs (12 atoms, 120 k-points, spin-polarised): from 14 s (bands at 1 k-point) to 2.7 min (bands at 297 k-points) on 16 vCPUs, summing to 7.2 min.", "BoltzTraP2, band interpolation and Boltzmann transport (12 atoms, 12 bands, 616 irreducible k-points): 8 s on 4 vCPUs (AMD EPYC).", "Together these used 1.9 vCPU-hours."]}}